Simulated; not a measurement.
{"property": "capture of carriers at a defect's level", "host": "wurtzite GaN", "formula": "GaN", "space_group": "P6_3mc", "defect": "Sc on a site of Ga next to a vacancy of N", "symbol": "Sc_Ga–v_N", "level": "(+3/+2)", "method": "Every value is calculated by DFT, and not measured, in our plane-wave PAW DFT code. Each is under its method's name: the screened hybrid HSE06; DD-r²SCAN, which is r²SCAN with a share of 1/ε∞ = 0.184 of unscreened exact exchange; the middle-range hybrid HISS; or plain r²SCAN, whose gap is too narrow. The cell has 156 sites, on r²SCAN's lattice, with one mean-value k-point and smooth cutoffs centred on 480 eV (HSE06 and HISS) and 510 eV (DD-r²SCAN and r²SCAN). Each charge's start came from a search of many sites, shapes and spins in r²SCAN and HSE06, on an earlier build. HSE06 relaxed those starts. To find two states that a downhill path joins, one charge's structure is then given the other charge and relaxed. Each method relaxed both states at those spins, and followed each along the line through the minima, with closed shells kept unpolarised. Lower electronic states were searched for at both minima's structures, and not at the other points. The points take a looser SCF tolerance than the default, which moved a test's energy by under 0.2 meV. Where the carrier leaves its orbital on the defect, the difference of the two curves is extended as a straight line. Levels have Kumagai and Oba's correction (Phys. Rev. B 89, 195205), and count from that method's own band edges. The ions beyond the cell are added, as a second vibration that a point charge displaces, to the relaxation energies, Huang–Rhys factors, light, barriers and cross-sections. Cross-sections follow Alkauskas, Yan and Van de Walle (Phys. Rev. B 90, 075202), on each method's anharmonic curves. All take HSE06's electron–phonon coupling with the bands within 26 meV of the edge, uncorrected for the cell's charge, and a point charge's Sommerfeld factor at HSE06's harmonic mean mass. That analysis is by our own code. There is no spin–orbit coupling, dispersion term, vibrational entropy or narrowing of the gap by vibrations.", "lab_check": {"result": "This kind missed most of the marks that were set before it was compared with measurements. Only its levels passed. The figures are HSE06's, mostly for Si, Ge and GaN, and no gate oxide or silicon nitride was checked.", "levels": "Passed in HSE06 and DD-r²SCAN, and missed in the other two. 55 of 57 were found, and missed by 0.13 eV on average (10% of the gap), and by up to 0.67. DD-r²SCAN's missed by 0.13, HISS's by 0.18 and r²SCAN's by 0.28. Differences within a host missed by 0.14 eV, which is 90% of their mean size, though those over 0.2 eV had the right sign in 93% of pairs. The only three in oxides (Ga₂O₃ and ZnO) were all about 0.4 eV too shallow (34 to 71% of their depth). HSE06's gaps of GaN and AlN are 8% too narrow, and the other hybrids' 5 to 16% too wide. Oxides' gaps may be further off.", "relaxation_energies": "Missed. 20 were too large by 0.17 eV on average (53% of the measured mean), as an offset and not a factor, and the other hybrids' were larger still. In GaN about 0.07 eV of that comes from how the measured ones are defined. Changes within a host were good to 28%, and those over 0.1 eV had the right sign in 96% of pairs. Ten phonon energies were 37% too low, largely as they leave out the ions beyond the cell.", "light": "Missed. All 16 energies were too low, by 0.45 eV on average (17%; DD-r²SCAN's missed by 12% and HISS's by 11%) and by up to 1.3 in ZnO, though changes over 0.2 eV within a host all had the right sign. Ten widths in GaN were within 11% on average, but their order was unreliable.", "cross_sections": "Missed badly. 30 of 44 got a value. The 16 that release under three times their relaxation energy were off by a median factor of 10, and by up to 10⁵. The other 14 were off by a median factor of about 6,000, and by up to 10¹⁰ or more, nearly all too low, as were all 7 at attractive centres.", "barriers": "Missed. The cross-sections' own had a value for only 11, which missed by 0.02 eV on average, or as much as their size. Of the 16 classical barriers on the curves, 8 were under 0.1 eV, and the rest were 0.12 to 2.3 eV. So a high barrier or a small cross-section here doesn't show that the real capture is slow."}, "known_error": "A random sample, of 69 levels of 25 defects, was repeated in HSE06 in a cell about twice as large, at one k-point. In gaps over 2 eV the levels moved by 0.3% of the gap on average, the relaxation energies by 1.5% of their mean and the barriers by 5% of theirs. In narrower gaps those were 1.3%, 7% and 27%, the last mostly in a few cases. Cross-sections typically moved under twofold, but at worst by over 10⁵ (in Ge). By the later, fuller set of those repeats, about one in nine distances between the minima, and one in seven Huang–Rhys factors, moved by 10% or more. Searching 26 crossings in all coordinates changed their barriers by about 20% of their mean, and lowered 5 by over 0.1 eV. In a small cell, VASP's HSE06 repeated 172 sums of the two relaxation energies to 0.3% of their mean in the wider gaps, and to 0.5% in the narrower. In one more it ended in another electronic state, and was 55% higher. A barrier that rests on an extended curve is rough. Searching 61 defects again, with three times the random moves, found a lower state at 7 of their 183 stable charges (4%).", "definitions": "Q is the mass-weighted distance along the straight line from the higher charge's minimum (x = 0) to the lower's (x = 1). A charge's relaxation energy is its energy at the other's structure above its own minimum. Its phonon energy is from the cell's curvature along Q about that minimum, and its Huang–Rhys factor counts the phonons in its relaxation. A barrier on the curves is the least classical energy at which the two states meet, with the carrier at its band's edge. Tunnelling or a crossing off the line can make a real activation energy far lower, and a repulsive centre's field adds to it. Marcus's is (released − λ)²/4λ, for the mean relaxation energy λ, where the two are within twofold. A capture is inverted if it releases more than the final charge's relaxation energy. Light's energies are vertical ones, between the level and that band's edge. They're given where they lie in the gap and both charges keep the carrier on the defect, and don't show that it glows. A width is at half height, for a Gaussian. It takes one vibration along the line for all those in the cell, and so is narrower than they would give wherever soft and stiff ones both take part. A cross-section is for direct capture by many phonons alone, into one final structure, and is the coefficient over √(3kT/m), with the density-of-states mass. It leaves out capture through excited or hydrogen-like states, other vibrations, Auger capture and light, so a real one can be far larger. The carrier is taken to be in its band, though many oxides trap holes by themselves. A host's atom between the sites, with an empty site beside it, has sometimes just swung aside by about 1 Å, with its bonds whole. A small v is a vacancy.", "notes_with_values_in_HSE06_unless_they_name_another_method": ["Some of these results are doubtful; see the notes after them."], "band_gap_eV": {"HSE06": 3.21, "DD-r²SCAN": 3.69, "HISS": 4.06, "r²SCAN": 2.36}, "level_above_valence_band_eV": {"HSE06": 0.17, "DD-r²SCAN": 0.35, "HISS": 0.54, "r²SCAN": -0.38}, "distance_between_the_minima_u½Å": {"HSE06": 3.4, "DD-r²SCAN": 3.37, "HISS": 3.31, "r²SCAN": 3.31}, "longest_move_of_an_atom_Å": {"HSE06": 0.23, "DD-r²SCAN": 0.23, "HISS": 0.22, "r²SCAN": 0.23}, "part_of_each_relaxation_energy_from_ions_beyond_the_cell_eV": 0.14, "states": [{"charge": 3, "net_spin_μB": 0, "structure_in_HSE06": "One Sc lies on a 4-fold site of Ga, with 3 N at 2.00 to 2.04 Å. A 4-fold site of N is empty, 1.88 Å from the Sc.", "relaxation_energy_eV": {"HSE06": 0.67, "DD-r²SCAN": 0.7, "HISS": 0.77, "r²SCAN": 0.53}, "phonon_energy_meV": {"HSE06": 20, "DD-r²SCAN": 20, "HISS": 22, "r²SCAN": 18}, "Huang_Rhys_factor": {"HSE06": 28.0, "DD-r²SCAN": 29.0, "HISS": 30.0, "r²SCAN": 23.0}}, {"charge": 2, "net_spin_μB": 1, "structure_in_HSE06": "One Sc lies on a 4-fold site of Ga, with 3 N at 2.02 to 2.05 Å. A 4-fold site of N is empty, 1.86 Å from the Sc.", "relaxation_energy_eV": {"HSE06": 0.76, "DD-r²SCAN": 0.77, "HISS": 0.82, "r²SCAN": 0.69}, "phonon_energy_meV": {"HSE06": 22, "DD-r²SCAN": 22, "HISS": 24, "r²SCAN": 21}, "Huang_Rhys_factor": {"HSE06": 30.0, "DD-r²SCAN": 30.0, "HISS": 30.0, "r²SCAN": 28.0}}], "electron_capture": {"reaction": "Sc_Ga–v_N(+3) + e⁻ → Sc_Ga–v_N(+2)", "centre": "attractive", "energy_released_eV": {"HSE06": 3.05, "DD-r²SCAN": 3.34, "HISS": 3.52, "r²SCAN": 2.74}, "barrier_rests_on_an_extended_curve_in": "DD-r²SCAN and HISS", "barrier_on_the_curves_eV": {"DD-r²SCAN": "over 2.5", "HISS": "over 2.5"}, "Marcus's_barrier_eV": {"HSE06": 1.88, "DD-r²SCAN": 2.31, "HISS": 2.35, "r²SCAN": 1.87}, "emitted_light_eV": {"HSE06": 2.28, "DD-r²SCAN": 2.57, "HISS": 2.7, "r²SCAN": 2.06}, "its_width_at_0_K_eV": {"HSE06": 0.38, "DD-r²SCAN": 0.38, "HISS": 0.39, "r²SCAN": 0.37}, "doubts_on_the_cross_section": "In HSE06 the capture releases over three times its relaxation energy, where one vibration gives far too little, and other routes usually take over. An attractive centre often captures much faster through its hydrogen-like states.", "direct_multiphonon_cross_section_at_300_K_cm²": {"HSE06": "under 1e-24", "DD-r²SCAN": "under 1e-24", "HISS": "under 1e-24", "r²SCAN": "under 1e-24"}, "in_HSE06": {"coupling_eV_per_u½Å": 0.045, "coupling_taken_at": "Sc_Ga–v_N(+2)", "Sommerfeld_factor_at_300_K": 22.0}}, "hole_capture": {"reaction": "Sc_Ga–v_N(+2) + h⁺ → Sc_Ga–v_N(+3)", "centre": "repulsive", "energy_released_eV": {"HSE06": 0.17, "DD-r²SCAN": 0.35, "HISS": 0.54, "r²SCAN": -0.38}, "barrier_on_the_curves_eV": {"DD-r²SCAN": 0.05, "HISS": 0.02}, "Marcus's_barrier_eV": {"HSE06": 0.11, "DD-r²SCAN": 0.05, "HISS": 0.02, "r²SCAN": 0.4}, "absorbed_light_that_frees_the_carrier_eV": {"HSE06": 0.93, "DD-r²SCAN": 1.12, "HISS": 1.35, "r²SCAN": 0.31}, "doubts_on_the_cross_section": "A point charge overstates the repulsion of so heavy or weakly screened a carrier.", "direct_multiphonon_cross_section_at_300_K_cm²": {"HSE06": 8.8e-21, "DD-r²SCAN": 1e-19, "HISS": 3.1e-19, "r²SCAN": "under 1e-24"}, "its_range_among_the_hybrids_in_decades": 1.5, "in_HSE06": {"coupling_eV_per_u½Å": 0.017, "coupling_taken_at": "Sc_Ga–v_N(+3)", "Sommerfeld_factor_at_300_K": 7.2e-05, "coefficient_at_300_K_cm³_per_s": 8.9e-14, "cross_section_cm²": {"150 K": 4.9e-23, "450 K": 8.4e-20}, "its_activation_energy_near_300_K_eV": 0.16}}, "agreement_between_methods": {"the_level_lies": {"in the gap's lower half": "HSE06, DD-r²SCAN and HISS", "outside the gap": "r²SCAN"}, "the_lower_barrier_on_the_curves_is": {"the hole's": "HSE06, DD-r²SCAN, HISS and r²SCAN"}, "the_electron's_capture_is": {"inverted": "HSE06, DD-r²SCAN, HISS and r²SCAN"}, "the_hole's_capture_is": {"not inverted": "HSE06, DD-r²SCAN, HISS and r²SCAN"}, "range_of_λ_among_the_hybrids_as_percent_of_its_mean": 10}, "atoms_in_HSE06": {"orbital_that_takes_the_carrier": "By Löwdin's projections at x = 0.5 and one k-point, which can make like atoms differ, it has 20% on Sc1 (mostly d), 14% on Ga1 (mostly p), 14% on Ga2 (mostly p) and 10% on Ga3 (mostly p), and 6% on the half of the atoms that is furthest from the defect.", "bonds_and_near_distances_that_change_most_Å_from_+3_to_+2": ["Ga3–Ga2 3.985 → 3.615", "Ga1–Ga3 3.982 → 3.613", "Ga1–Ga2 3.913 → 3.549", "Ga7–N7 2.020 → 1.987", "Ga1–N5 1.862 → 1.895", "N6–Ga2 1.863 → 1.895", "Ga4–N4 2.071 → 2.040", "Ga5–N5 2.027 → 1.995", "N6–Ga6 2.025 → 1.995"], "shortest_distances_between_a_vacancy's_neighbours_Å": ["Ga–Sc 3.55 → 3.34 (3.18 in the perfect crystal)", "Ga–Sc 3.55 → 3.34 (3.18 in the perfect crystal)", "Ga–Sc 3.56 → 3.35 (3.18 in the perfect crystal)", "Ga–Ga 3.91 → 3.55 (3.18 in the perfect crystal)", "Ga–Ga 3.98 → 3.61 (3.18 in the perfect crystal)", "Ga–Ga 3.99 → 3.61 (3.18 in the perfect crystal)"], "columns": "atom | place at x = 0, in Å from the defect's middle | move to x = 1, in Å | moments at x = 0 and 1, in μB", "nearest_atoms": ["Sc1 | 0.78 0.45 0.27 | -0.03 -0.01 0.01 | 0.00 0.20", "N1 | 0.81 2.37 -0.29 | -0.01 0.00 0.00 | 0.00 0.00", "N2 | 2.46 -0.48 -0.29 | 0.00 -0.01 0.00 | 0.00 0.00", "N3 | 0.80 0.46 2.31 | 0.00 0.00 0.02 | 0.00 0.00", "Ga1 | -0.80 -2.72 0.50 | -0.01 0.20 -0.07 | 0.00 0.14", "Ga2 | -2.76 0.67 0.50 | 0.18 -0.11 -0.07 | 0.00 0.14", "Ga3 | -0.80 -0.46 -2.78 | -0.01 0.00 0.23 | 0.00 0.11", "N4 | 0.82 0.47 -2.80 | -0.01 0.00 -0.01 | 0.00 0.02", "N5 | 0.82 -3.18 -0.28 | -0.01 0.00 0.00 | 0.00 0.03", "N6 | -2.35 2.31 -0.28 | -0.01 -0.01 0.00 | 0.00 0.03", "Ga4 | 0.86 0.50 -4.87 | -0.03 -0.02 0.02 | 0.00 0.00", "Ga5 | 0.84 -5.10 0.37 | -0.02 0.03 0.00 | 0.00 0.01", "Ga6 | -4.00 3.29 0.37 | 0.01 -0.03 0.00 | 0.00 0.01", "N7 | -0.78 -0.45 -5.38 | 0.00 0.00 -0.04 | 0.00 0.00", "Ga7 | -0.78 -0.45 -7.40 | 0.00 0.00 -0.01 | 0.00 0.00"]}, "curves_in_HSE06": {"columns": "x | Q in u½Å | the cell's energy in eV above its own minimum, of Sc_Ga–v_N(+3) | of Sc_Ga–v_N(+2). Brackets mark a point that the curve leaves out, as one charge's electrons are changing their state there or before it, and a dash one that wasn't obtained.", "points": ["-2.15 | -7.33 | 2.631 | (5.221)", "-1.60 | -5.45 | 1.412 | 3.693", "-1.05 | -3.58 | 0.602 | 2.396", "-0.51 | -1.73 | 0.140 | 1.354", "0.00 | 0.00 | 0.000 | 0.621", "0.25 | 0.85 | 0.034 | 0.356", "0.50 | 1.70 | 0.135 | 0.162", "0.75 | 2.55 | 0.302 | 0.041", "1.00 | 3.40 | 0.530 | 0.000", "1.46 | 4.98 | 1.085 | 0.146", "1.94 | 6.59 | (1.674) | 0.593", "2.46 | 8.37 | – | 1.163", "3.74 | 12.73 | – | 4.350"]}, "host_crystal": {"primitive_cell_Å": ["3.1839 0.0000 0.0000", "-1.5920 2.7574 0.0000", "0.0000 0.0000 5.1846"], "supercell_matrix": [[3, -1, 1], [-2, -3, 2], [1, -2, -2]], "nearest_image_Å": 12.6, "means_over_directions_in_r²SCAN": {"optical_permittivity": 5.43, "static_permittivity": 9.95, "mean_longitudinal_optical_phonon_meV": 91}, "masses_of_one_band_and_valley_in_HSE06": {"electron": {"density_of_states": 0.2, "harmonic_mean": 0.2}, "hole": {"density_of_states": 1.4, "harmonic_mean": 0.51}}}, "notes_on_the_results": {"notes_with_values_in_HSE06_unless_they_name_another_method": ["This Sc_Ga–v_N(+3) lies 0.15 eV above the lowest that was found at that charge, and so is metastable. The level between the two charges' lowest states is at 0.32 eV from the valence band's edge.", "In the search for starts this pair at +3 lay above its separated parts at every Fermi level, so there it isn't bound, and would last only while they can't move.", "In r²SCAN the level lies outside the gap, so one of the two charges would give up its carrier to a band."]}, "run_times": ["HSE06 relaxation and search for lower electronic states in our DFT code (155 atoms): 18 s on one H100.", "HSE06 relaxation and search for lower electronic states in our DFT code, 3 runs (155 atoms): 19 to 25 s each on one H200.", "HSE06 in our DFT code: both charges' relaxations, the points of both curves, and the searches for lower electronic states (155 atoms): 142 s on one H200.", "HSE06 relaxation of the perfect supercell, and band edges in the primitive cell, in our DFT code (156 atoms): 19 s on one H200.", "HSE06 electron–phonon couplings with the band edges in our DFT code (155 atoms): 109 s on one H100.", "DD-r²SCAN in our DFT code: both charges' relaxations, the points of both curves, and the searches for lower electronic states (155 atoms): 169 s on one H200.", "DD-r²SCAN relaxation of the perfect supercell, and band edges in the primitive cell, in our DFT code (156 atoms): 17 s on one H200.", "HISS in our DFT code: both charges' relaxations, the points of both curves, and the searches for lower electronic states (155 atoms): 182 s on one H200.", "HISS relaxation of the perfect supercell, and band edges in the primitive cell, in our DFT code (156 atoms): 28 s on one H200.", "r²SCAN in our DFT code: both charges' relaxations, the points of both curves, and the searches for lower electronic states (155 atoms): 582 s on 32 vCPUs (AMD EPYC).", "r²SCAN relaxation of the perfect supercell, and band edges in the primitive cell, in our DFT code (156 atoms): 12 s on one H200."]}